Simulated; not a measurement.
{"formula": "La3CoAg2", "space_group": "Cmmm", "property": "vacancy", "of": {"defect": "Co vacancy", "charge": 0}, "method": {"name": "r²SCAN supercell, relaxed in a fixed cell", "program": "dft", "known_error": "In 25 pure metals the vacancy's energy was 0.3 eV from the measured one on average and up to 1.1 eV off; no alloy or metallic compound was checked, and of magnetic compounds only two oxides, whose O vacancies were 0.3 and 0.9 eV too high."}, "notes": ["It is in a supercell of 48 atoms that repeats every 9.3 Å.", "The remaining notes are on the crystal's structure and ground state.", "r²SCAN puts the magnetic metals Cr, Fe and Co too low in energy beside many of their compounds, so one that has been made can seem unstable, most of all where that element is among its competing phases."], "caution": "Some of these results are doubtful; see the notes after them.", "structure": {"cell": {"a": 5.164, "b": 16.027, "c": 3.864}, "sites": [["La", "2a", 0, 0, 0], ["La", "4j", 0, 0.3648, 0.5], ["Co", "2b", 0.5, 0, 0], ["Ag", "4i", 0, 0.2047, 0]], "relaxed_in": "r²SCAN", "starting_structure": "a calculated one from the Alexandria database"}, "values": {"formation_energy_with_its_atom_put_in_its_element_eV": -0.36, "the_same_with_no_atom_moved_eV": -0.22, "element_as": "ferromagnetic fcc Co (space group Fm-3m, lower in r²SCAN than its usual form)", "change_of_net_moment_muB": 0.0}, "ground_state": {"method": "r²SCAN", "program": "dft", "energy_above_hull_meV_per_atom": 66, "magnetic_order": "none"}, "notes_on_the_results": {"notes": ["Another defect let the crystal relax to a form that is 34 meV per atom lower, so the crystal is unstable at 0 K, and these numbers are for the undistorted form.", "Since its energy is below zero, the perfect crystal would give up some Co to the element.", "Relaxing moves the nearest atoms: 6 La by 0.08 Å outwards on average.", "A learned potential (PET-OMat) gave DFT its first guess. It finds the crystal itself ready to distort, which may be its own error, so it didn't look for other minima, and one may be lower."]}, "run_times": {"this_property": ["The learned potential PET-OMat, relaxations of a supercell with a vacancy (47 atoms, 1 defect position): 36 s on 16 vCPUs (AMD EPYC).", "r²SCAN relaxation in a fixed cell, 2 runs (16 k-points): 23 s (48 atoms, 3 steps) and 69 s (47 atoms, 6 steps) on 16 vCPUs.", "r²SCAN single point, 4 runs (47 atoms): from 16 s (16 k-points) to 3.1 min (16 k-points, spin-polarised) on 16 vCPUs, summing to 6.8 min.", "r²SCAN single point, 2 runs (6 atoms): 12 s (128 k-points) and 46 s (960 k-points) on 4 vCPUs (Intel Xeon).", "Together these used 2.5 vCPU-hours.", "Its runs, timed or not, include those on the perfect crystal, but not any shared ones behind its element's energy."]}}